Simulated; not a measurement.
{"formula": "La4Al6O15", "space_group": "C2/c", "property": "band gap under pressure", "method": {"name": "r²SCAN, from cells of slightly less and more volume with the shape and atoms relaxed, at 0 K", "program": "dft", "known_error": "In our tests of r²SCAN on nine mostly stiff crystals without moments, the gap's dE/d ln V was on average 1.0 eV from the measured one and its dE/dP 7 meV per GPa, though a soft crystal's error per GPa can be many times that."}, "notes": ["The remaining notes are on the crystal's structure and ground state.", "The gap in r²SCAN is typically 20 to 30% too narrow, by our tests."], "structure": {"cell": {"a": 12.887, "b": 4.997, "c": 21.026, "beta": 93.5}, "sites": [["La", "8f", 0.1361, 0.2055, 0.3004], ["La", "8f", 0.145, 0.2229, 0.1024], ["Al", "8f", 0.0789, 0.2605, 0.6948], ["Al", "8f", 0.0842, 0.2904, 0.9143], ["Al", "8f", 0.1626, 0.1845, 0.4748], ["O", "4e", 0, 0.8867, 0.25], ["O", "8f", 0.0313, 0.1569, 0.6192], ["O", "8f", 0.0726, 0.3926, 0.1977], ["O", "8f", 0.0792, 0.3591, 0.4206], ["O", "8f", 0.1182, 0.1405, 0.988], ["O", "8f", 0.1791, 0.203, 0.8614], ["O", "8f", 0.1989, 0.1042, 0.7071], ["O", "8f", 0.2065, 0.3126, 0.551]], "relaxed_in": "r²SCAN", "starting_structure": "a calculated one from the Alexandria database"}, "values": {"gap_slope_with_pressure_meV_per_GPa": 60.4, "gap_slope_with_log_volume_eV": -5.03, "least_direct_gap_slope_with_log_volume_eV": -4.24, "hydrostatic_bulk_modulus_GPa": 83.3}, "ground_state": {"method": "r²SCAN", "program": "dft", "energy_above_hull_meV_per_atom": 113, "band_gap_eV": 5.09, "magnetic_order": "none"}, "notes_on_the_results": {"notes": ["With 2% less and more volume (steps of 0.02 in ln V), and the shape and atoms relaxed, the pressure changes by +1.58 and −1.75 GPa, which is a bulk modulus of 83.3 GPa. Each 1% of volume changes a by 0.15%, b by 0.34% and c by 0.48%, and the angles too.", "The r²SCAN gap changes by +98 meV when squeezed and by −103 meV when stretched, so dE/d ln V is −5.03 eV and dE/dP is 60.4 meV per GPa.", "The least direct gap changes by +87 meV when squeezed and by −83 meV when stretched, so its dE/d ln V is −4.24 eV and its dE/dP is 50.9 meV per GPa."]}, "run_times": {"this_property": ["r²SCAN relaxation in a fixed cell, 9 runs (50 atoms, 80 k-points): from 46 s (4 steps) to 98 s (6 steps) on 16 vCPUs, summing to 9.6 min.", "r²SCAN single point with band energies, 3 runs (50 atoms, 15 k-points, bands at 23 k-points): 13 to 17 s each on 16 vCPUs (AMD EPYC), summing to 43 s.", "Together these used 2.8 vCPU-hours."]}}